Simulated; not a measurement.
{"material": "Cu₃Au(111) on HfO₂(110) (polar orthorhombic hafnia structure)", "family": "metal films on oxides and halides", "design": {"metal": "Cu3Au(111)", "substrate": "o-HfO2(110)"}, "interface": "Cu₃Au(111) on HfO₂(110) (polar orthorhombic hafnia structure)", "metal_structure": "L1₂", "model": "A clean film on a clean face, at 0 K. It is strained to a common cell with at least six of its atoms to a layer, and never to a smaller one or a multiple of that, even where the two lattices match, so it usually meets the face at many different sites. The work of adhesion is the work to part them, or twice the metal's surface energy if that is less. The contact angle follows from it by the Young–Dupré equation.", "method": "r²SCAN+rVV10 with PAW at 450 eV, in the DFT code. The learned potential PET-MAD searched for the face's reconstruction and the film's placing, and DFT relaxed the lowest that it found, with the ceramic's lower half held and the film's outer layers rigid. There is no dipole correction. Each material's crystal and surface energy, and an insulator's band edges, were calculated once beforehand, and aren't among this design's timed runs.", "check_against_measurements": {"summary": "The work of adhesion was compared with published wetting, mostly read at second hand (Harding 1970, Ogino 1973, Li 1992, Gladkikh 2015, and others). Nearly all is of liquid drops, whose works were divided by 0.78, the median ratio of the liquids' measured tensions to the calculated surface energies. On 46 pairs, changes were 0.73 J/m² off, against 0.84 for predicting none, but changes of substrate alone were no better than predicting none, and Fe, Co and Ni on silica came out about 1 J/m² too low. So the least change is supported only for a change of metal. A single contact angle, fitted to all pairs, does better, at 0.60. Pairs that reacted in the laboratory were left out, though some are allowed here, such as Ti on MgO. The angle was not scored, and the height and the barrier are unchecked. Three pairs that were found later, on Y₂O₃ and BaTiO₃, were missed by 0.4 to 0.6 J/m², and leave those figures nearly as they are. Only 16 of the listed crystals were compared, so the rest are unchecked, as are films of Sb, Bi and compounds.", "properties": {"work of adhesion": {"bar": "missed, with an error in a change of 0.73 J/m² where at most 0.45 was allowed, and 73% of signs right where 80% were needed", "least_change_taken_as_resolved": "0.8 J/m²"}}, "failed": {"a work of adhesion's change between two substrates": "an error in a change of 0.68 J/m², against a bar of 0.45 and 0.60 for predicting no change"}}, "warnings": ["The film is perfectly ordered, and none of its elements is let gather at a face. Its contact angle is only formal."], "work_of_adhesion_J_per_m2": 1.29, "work_to_part_J_per_m2": 1.29, "work_to_part_before_sides_relax_J_per_m2": 1.7, "work_to_part_by_PET_MAD_J_per_m2": 0.91, "given_back_as_sides_relax_J_per_m2": {"film": 0.19, "ceramic": 0.22}, "contact_angle_degrees": 102, "metal_surface_energy_J_per_m2": 1.63, "ceramic_surface_energy_mean_of_both_faces_J_per_m2": 2.02, "first_layer_above_highest_ceramic_atom_angstrom": 2.13, "first_layer_to_nearest_ceramic_atom": {"Au–O": {"least_angstrom": 2.35, "mean_angstrom": 2.89, "film_atoms": 6, "film_atoms_near_the_least": 2, "near_means_within_angstrom": 0.35}, "Au–Hf": {"least_angstrom": 2.76, "mean_angstrom": 3.1, "film_atoms": 6, "film_atoms_near_the_least": 3, "near_means_within_angstrom": 0.35}, "Cu–O": {"least_angstrom": 1.96, "mean_angstrom": 2.63, "film_atoms": 18, "film_atoms_near_the_least": 9, "near_means_within_angstrom": 0.35}, "Cu–Hf": {"least_angstrom": 2.77, "mean_angstrom": 3.14, "film_atoms": 18, "film_atoms_near_the_least": 8, "near_means_within_angstrom": 0.35}}, "in_the_top_angstrom_of_a_cell_of_the_bare_face": "4 O and 2 Hf", "area_angstrom2": 146.3, "film_principal_strains": [0.0618, -0.04], "angle_as_laid_between_film_shortest_in_plane_bond_and_face_shortest_repeat_degrees": 0.0, "k_mesh": [5, 1, 1], "electron_barrier_with_HSE06_edges_eV": 2.88, "ceramic_HSE06_gap_on_its_mesh_eV": 6.14, "barrier_range_over_the_middle_atoms_eV": 0.33, "barrier_definition": "The bulk's HSE06 conduction edge, lined up on the electrostatic potential at the slab's middle atoms, less the slab's r²SCAN+rVV10 Fermi level. The range is the span of those atoms' line-ups. That span is between single sites of a thin, relaxed slab, and isn't the mean's error. In 173 test designs the innermost atoms alone moved the mean by at most about 0.25 eV.", "bulk_HSE06_and_r2SCAN_edges_seconds_on_16_CPUs": 103, "crystals": ["HfO₂ is indexed in Pca21, with a = 5.230 Å, b = 5.018 Å, c = 5.045 Å, as DFT relaxed it. It started from the Materials Project's entry mp-685097, which PET-MAD relaxed first.", "Cu₃Au is indexed in Pm-3m, with a = 3.716 Å, as DFT relaxed it. It started from the Crystallography Open Database's entry 9013496, which PET-MAD relaxed first."], "structure_relaxed_by_PET_MAD": {"cell_angstrom": [[0.0, 5.045, 0.0], [-28.993, 0.0, 0.0], [0.0, 0.0, 29.03]], "elements": ["O", "O", "O", "O", "O", "O", "O", "O", "O", "O", "O", "O", "Hf", "Hf", "Hf", "Hf", "Hf", "Hf", "Hf", "Hf", "O", "O", "O", "O", "O", "O", "O", "O", "Hf", "Hf", "Hf", "Hf", "Hf", "Hf", "Hf", "Hf", "O", "O", "O", "O", "O", "O", "O", "O", "O", "O", "O", "O", "O", "O", "O", "O", "O", "O", "O", "O", "O", "O", "O", "O", "Hf", "Hf", "Hf", "Hf", "Hf", "Hf", "Hf", "Hf", "O", "O", "O", "O", "O", "O", "O", "O", "Hf", "Hf", "Hf", "Hf", "Hf", "Hf", "Hf", "Hf", "O", "O", "O", "O", "O", "O", "O", "O", "O", "O", "O", "O", "O", "O", "O", "O", "O", "O", "O", "O", "O", "O", "O", "O", "Hf", "Hf", "Hf", "Hf", "Hf", "Hf", "Hf", "Hf", "O", "O", "O", "O", "O", "O", "O", "O", "Hf", "Hf", "Hf", "Hf", "Hf", "Hf", "Hf", "Hf", "O", "O", "O", "O", "O", "O", "O", "O", "O", "O", "O", "O", "Cu", "Cu", "Cu", "Cu", "Cu", "Cu", "Cu", "Cu", "Cu", "Cu", "Cu", "Cu", "Cu", "Cu", "Cu", "Cu", "Cu", "Cu", "Au", "Au", "Au", "Au", "Au", "Au", "Cu", "Cu", "Cu", "Cu", "Cu", "Cu", "Cu", "Cu", "Cu", "Cu", "Cu", "Cu", "Cu", "Cu", "Cu", "Cu", "Cu", "Cu", "Au", "Au", "Au", "Au", "Au", "Au", "Cu", "Cu", "Cu", "Cu", "Cu", "Cu", "Cu", "Cu", "Cu", "Cu", "Cu", "Cu", "Cu", "Cu", "Cu", "Cu", "Cu", "Cu", "Au", "Au", "Au", "Au", "Au", "Au", "Cu", "Cu", "Cu", "Cu", "Cu", "Cu", "Cu", "Cu", "Cu", "Cu", "Cu", "Cu", "Cu", "Cu", "Cu", "Cu", "Cu", "Cu", "Au", "Au", "Au", "Au", "Au", "Au"], "positions_angstrom": [[-2.454, 1.201, 5.5], [-9.702, 1.201, 5.5], [-16.951, 1.201, 5.5], [-24.199, 1.201, 5.5], [-6.848, 3.395, 5.515], [-14.096, 3.395, 5.515], [-21.344, 3.395, 5.515], [-28.592, 3.395, 5.515], [-2.361, 3.814, 5.672], [-9.609, 3.814, 5.672], [-16.857, 3.814, 5.672], [-24.105, 3.814, 5.672], [-4.039, 0.007, 5.947], [-11.287, 0.007, 5.947], [-18.536, 0.007, 5.947], [-25.784, 0.007, 5.947], [-0.706, 4.972, 5.973], [-7.954, 4.972, 5.973], [-15.202, 4.972, 5.973], [-22.45, 4.972, 5.973], [-5.944, 0.827, 6.04], [-13.192, 0.827, 6.04], [-20.44, 0.827, 6.04], [-27.688, 0.827, 6.04], [-4.441, 3.233, 6.796], [-11.689, 3.233, 6.796], [-18.938, 3.233, 6.796], [-26.186, 3.233, 6.796], [-2.484, 2.509, 7.228], [-9.733, 2.509, 7.228], [-16.981, 2.509, 7.228], [-24.229, 2.509, 7.228], [-6.286, 2.542, 7.247], [-13.534, 2.542, 7.247], [-20.783, 2.542, 7.247], [-28.031, 2.542, 7.247], [-0.796, 1.267, 7.596], [-8.044, 1.267, 7.596], [-15.292, 1.267, 7.596], [-22.54, 1.267, 7.596], [-3.631, 0.718, 7.706], [-10.879, 0.718, 7.706], [-18.128, 0.718, 7.706], [-25.376, 0.718, 7.706], [-0.757, 3.81, 7.702], [-8.005, 3.81, 7.702], [-15.253, 3.81, 7.702], [-22.501, 3.81, 7.702], [-5.897, 1.255, 9.059], [-13.146, 1.255, 9.059], [-20.394, 1.255, 9.059], [-27.642, 1.255, 9.059], [-3.083, 3.217, 9.101], [-10.331, 3.217, 9.101], [-17.579, 3.217, 9.101], [-24.828, 3.217, 9.101], [-5.81, 3.787, 9.154], [-13.059, 3.787, 9.154], [-20.307, 3.787, 9.154], [-27.555, 3.787, 9.154], [-0.362, 0.016, 9.394], [-7.61, 0.016, 9.394], [-14.859, 0.016, 9.394], [-22.107, 0.016, 9.394], [-4.152, 5.023, 9.566], [-11.4, 5.023, 9.566], [-18.649, 5.023, 9.566], [-25.897, 5.023, 9.566], [-2.184, 0.693, 9.977], [-9.432, 0.693, 9.977], [-16.68, 0.693, 9.977], [-23.928, 0.693, 9.977], [-0.676, 3.225, 10.431], [-7.925, 3.231, 10.438], [-15.174, 3.241, 10.446], [-22.422, 3.223, 10.442], [-5.977, 2.512, 10.841], [-13.221, 2.518, 10.839], [-20.479, 2.503, 10.845], [-27.718, 2.504, 10.836], [-2.501, 2.529, 10.986], [-9.747, 2.53, 10.995], [-17.001, 2.524, 10.992], [-24.243, 2.506, 10.999], [-4.316, 1.258, 11.243], [-11.562, 1.269, 11.236], [-18.824, 1.249, 11.24], [-26.061, 1.24, 11.249], [-7.048, 0.714, 11.305], [-14.293, 0.734, 11.288], [-21.546, 0.694, 11.315], [-28.782, 0.71, 11.293], [-4.224, 3.779, 11.328], [-11.452, 3.792, 11.334], [-18.721, 3.769, 11.329], [-25.95, 3.758, 11.319], [-2.148, 1.287, 12.705], [-9.398, 1.289, 12.722], [-16.677, 1.275, 12.692], [-23.894, 1.226, 12.718], [-6.509, 3.232, 12.727], [-13.731, 3.274, 12.72], [-21.002, 3.207, 12.75], [-28.227, 3.242, 12.709], [-2.066, 3.795, 12.764], [-9.292, 3.802, 12.802], [-16.556, 3.78, 12.786], [-23.796, 3.731, 12.801], [-3.829, -0.003, 13.062], [-11.09, 0.02, 13.074], [-18.344, -0.02, 13.064], [-25.592, -0.064, 13.063], [-0.37, 5.028, 13.128], [-7.612, 5.017, 13.131], [-14.88, 5.035, 13.103], [-22.124, 4.973, 13.145], [-5.651, 0.678, 13.641], [-12.893, 0.724, 13.634], [-20.155, 0.662, 13.664], [-27.39, 0.666, 13.674], [-4.16, 3.28, 14.216], [-11.401, 3.327, 14.211], [-18.666, 3.246, 14.21], [-25.903, 3.175, 14.185], [-2.193, 2.488, 14.44], [-9.426, 2.499, 14.462], [-16.7, 2.475, 14.455], [-23.949, 2.395, 14.473], [-6.04, 2.462, 14.543], [-13.299, 2.526, 14.535], [-20.551, 2.457, 14.576], [-27.816, 2.489, 14.544], [-0.527, 1.298, 14.712], [-7.789, 1.24, 14.745], [-15.009, 1.336, 14.608], [-22.262, 1.19, 14.783], [-3.185, 0.748, 14.92], [-10.509, 0.85, 14.955], [-17.665, 0.709, 14.908], [-24.898, 0.571, 14.917], [-0.49, 3.745, 14.827], [-7.688, 3.695, 14.943], [-14.981, 3.782, 14.901], [-22.251, 3.639, 14.935], [-17.599, 8.046, 17.256], [-41.827, 5.321, 17.26], [-27.276, 8.194, 17.257], [-22.279, 5.979, 16.9], [-36.771, 8.443, 16.984], [-32.055, 5.694, 16.896], [-19.824, 6.909, 17.254], [-44.081, 4.131, 16.903], [-29.475, 6.832, 17.134], [-24.888, 4.789, 16.731], [-39.577, 6.433, 16.887], [-34.298, 4.444, 17.186], [-17.605, 5.568, 16.871], [-41.789, 7.91, 17.265], [-27.22, 5.766, 17.224], [-22.47, 8.551, 17.05], [-36.918, 5.915, 17.004], [-32.095, 8.257, 17.257], [-19.941, 4.377, 17.083], [-44.16, 6.661, 17.224], [-29.64, 4.318, 17.158], [-24.827, 7.304, 17.19], [-39.366, 3.932, 17.082], [-34.422, 6.966, 17.209], [-18.996, 5.664, 19.243], [-43.24, 8.139, 19.271], [-28.698, 5.6, 19.265], [-23.798, 8.21, 19.284], [-38.357, 5.52, 19.102], [-33.558, 8.15, 19.343], [-21.466, 4.453, 19.212], [-16.641, 6.93, 19.296], [-31.104, 4.365, 19.264], [-26.266, 6.926, 19.327], [-40.754, 4.258, 19.288], [-36.004, 6.924, 19.238], [-19.068, 8.226, 19.321], [-43.189, 5.609, 19.326], [-28.721, 8.153, 19.309], [-23.801, 5.645, 19.051], [-38.29, 8.026, 19.169], [-33.486, 5.622, 19.26], [-21.474, 6.962, 19.224], [-16.596, 4.422, 19.156], [-31.117, 6.865, 19.207], [-26.171, 4.418, 19.21], [-40.7, 6.776, 19.263], [-35.956, 4.413, 19.218], [-20.548, 8.155, 21.385], [-44.709, 5.633, 21.385], [-30.213, 8.155, 21.385], [-25.381, 5.633, 21.385], [-39.877, 8.155, 21.385], [-35.045, 5.633, 21.385], [-18.132, 4.371, 21.385], [-42.293, 6.894, 21.385], [-27.797, 4.371, 21.385], [-22.965, 6.894, 21.385], [-37.461, 4.371, 21.385], [-32.629, 6.894, 21.385], [-20.548, 5.633, 21.385], [-44.709, 8.155, 21.385], [-30.213, 5.633, 21.385], [-25.381, 8.155, 21.385], [-39.877, 5.633, 21.385], [-35.045, 8.155, 21.385], [-18.132, 6.894, 21.385], [-42.293, 4.372, 21.385], [-27.797, 6.894, 21.385], [-22.965, 4.372, 21.385], [-37.461, 6.894, 21.385], [-32.629, 4.372, 21.385], [-17.327, 8.155, 23.53], [-41.488, 5.633, 23.53], [-26.991, 8.155, 23.53], [-22.159, 5.633, 23.53], [-36.656, 8.155, 23.53], [-31.824, 5.633, 23.53], [-19.743, 6.894, 23.53], [-43.904, 4.372, 23.53], [-29.408, 6.894, 23.53], [-24.575, 4.372, 23.53], [-39.072, 6.894, 23.53], [-34.24, 4.372, 23.53], [-17.327, 5.633, 23.53], [-41.488, 8.155, 23.53], [-26.991, 5.633, 23.53], [-22.159, 8.155, 23.53], [-36.656, 5.633, 23.53], [-31.824, 8.155, 23.53], [-19.743, 4.371, 23.53], [-43.904, 6.894, 23.53], [-29.408, 4.371, 23.53], [-24.575, 6.894, 23.53], [-39.072, 4.371, 23.53], [-34.24, 6.894, 23.53]]}, "structure_relaxed_by_DFT": {"cell_angstrom": [[0.0, 5.045, 0.0], [-28.993, 0.0, 0.0], [0.0, 0.0, 29.03]], "elements": ["O", "O", "O", "O", "O", "O", "O", "O", "O", "O", "O", "O", "Hf", "Hf", "Hf", "Hf", "Hf", "Hf", "Hf", "Hf", "O", "O", "O", "O", "O", "O", "O", "O", "Hf", "Hf", "Hf", "Hf", "Hf", "Hf", "Hf", "Hf", "O", "O", "O", "O", "O", "O", "O", "O", "O", "O", "O", "O", "O", "O", "O", "O", "O", "O", "O", "O", "O", "O", "O", "O", "Hf", "Hf", "Hf", "Hf", "Hf", "Hf", "Hf", "Hf", "O", "O", "O", "O", "O", "O", "O", "O", "Hf", "Hf", "Hf", "Hf", "Hf", "Hf", "Hf", "Hf", "O", "O", "O", "O", "O", "O", "O", "O", "O", "O", "O", "O", "O", "O", "O", "O", "O", "O", "O", "O", "O", "O", "O", "O", "Hf", "Hf", "Hf", "Hf", "Hf", "Hf", "Hf", "Hf", "O", "O", "O", "O", "O", "O", "O", "O", "Hf", "Hf", "Hf", "Hf", "Hf", "Hf", "Hf", "Hf", "O", "O", "O", "O", "O", "O", "O", "O", "O", "O", "O", "O", "Cu", "Cu", "Cu", "Cu", "Cu", "Cu", "Cu", "Cu", "Cu", "Cu", "Cu", "Cu", "Cu", "Cu", "Cu", "Cu", "Cu", "Cu", "Au", "Au", "Au", "Au", "Au", "Au", "Cu", "Cu", "Cu", "Cu", "Cu", "Cu", "Cu", "Cu", "Cu", "Cu", "Cu", "Cu", "Cu", "Cu", "Cu", "Cu", "Cu", "Cu", "Au", "Au", "Au", "Au", "Au", "Au", "Cu", "Cu", "Cu", "Cu", "Cu", "Cu", "Cu", "Cu", "Cu", "Cu", "Cu", "Cu", "Cu", "Cu", "Cu", "Cu", "Cu", "Cu", "Au", "Au", "Au", "Au", "Au", "Au", "Cu", "Cu", "Cu", "Cu", "Cu", "Cu", "Cu", "Cu", "Cu", "Cu", "Cu", "Cu", "Cu", "Cu", "Cu", "Cu", "Cu", "Cu", "Au", "Au", "Au", "Au", "Au", "Au"], "positions_angstrom": [[-2.454, 1.201, 5.5], [-9.702, 1.201, 5.5], [-16.951, 1.201, 5.5], [-24.199, 1.201, 5.5], [-6.848, 3.395, 5.515], [-14.096, 3.395, 5.515], [-21.344, 3.395, 5.515], [-28.592, 3.395, 5.515], [-2.361, 3.814, 5.672], [-9.609, 3.814, 5.672], [-16.857, 3.814, 5.672], [-24.105, 3.814, 5.672], [-4.039, 0.007, 5.947], [-11.287, 0.007, 5.947], [-18.536, 0.007, 5.947], [-25.784, 0.007, 5.947], [-0.706, 4.972, 5.973], [-7.954, 4.972, 5.973], [-15.202, 4.972, 5.973], [-22.45, 4.972, 5.973], [-5.944, 0.827, 6.04], [-13.192, 0.827, 6.04], [-20.44, 0.827, 6.04], [-27.688, 0.827, 6.04], [-4.441, 3.233, 6.796], [-11.689, 3.233, 6.796], [-18.938, 3.233, 6.796], [-26.186, 3.233, 6.796], [-2.484, 2.509, 7.228], [-9.733, 2.509, 7.228], [-16.981, 2.509, 7.228], [-24.229, 2.509, 7.228], [-6.286, 2.542, 7.247], [-13.534, 2.542, 7.247], [-20.783, 2.542, 7.247], [-28.031, 2.542, 7.247], [-0.796, 1.267, 7.596], [-8.044, 1.267, 7.596], [-15.292, 1.267, 7.596], [-22.54, 1.267, 7.596], [-3.631, 0.718, 7.706], [-10.879, 0.718, 7.706], [-18.128, 0.718, 7.706], [-25.376, 0.718, 7.706], [-0.757, 3.81, 7.702], [-8.005, 3.81, 7.702], [-15.253, 3.81, 7.702], [-22.501, 3.81, 7.702], [-5.897, 1.255, 9.059], [-13.146, 1.255, 9.059], [-20.394, 1.255, 9.059], [-27.642, 1.255, 9.059], [-3.083, 3.217, 9.101], [-10.331, 3.217, 9.101], [-17.579, 3.217, 9.101], [-24.828, 3.217, 9.101], [-5.81, 3.787, 9.154], [-13.059, 3.787, 9.154], [-20.307, 3.787, 9.154], [-27.555, 3.787, 9.154], [-0.362, 0.016, 9.394], [-7.61, 0.016, 9.394], [-14.859, 0.016, 9.394], [-22.107, 0.016, 9.394], [-4.152, 5.023, 9.566], [-11.4, 5.023, 9.566], [-18.649, 5.023, 9.566], [-25.897, 5.023, 9.566], [-2.184, 0.693, 9.977], [-9.432, 0.693, 9.977], [-16.68, 0.693, 9.977], [-23.928, 0.693, 9.977], [-0.676, 3.21, 10.406], [-7.926, 3.214, 10.409], [-15.174, 3.225, 10.419], [-22.421, 3.204, 10.411], [-5.978, 2.514, 10.84], [-13.221, 2.522, 10.838], [-20.48, 2.505, 10.846], [-27.718, 2.508, 10.834], [-2.498, 2.535, 10.987], [-9.744, 2.536, 10.996], [-16.999, 2.529, 10.993], [-24.238, 2.511, 10.998], [-4.319, 1.26, 11.235], [-11.563, 1.271, 11.23], [-18.827, 1.251, 11.23], [-26.064, 1.243, 11.241], [-7.033, 0.697, 11.291], [-14.28, 0.721, 11.275], [-21.533, 0.677, 11.302], [-28.767, 0.696, 11.281], [-4.224, 3.778, 11.318], [-11.453, 3.792, 11.321], [-18.723, 3.769, 11.318], [-25.952, 3.758, 11.306], [-2.14, 1.287, 12.68], [-9.378, 1.29, 12.696], [-16.672, 1.268, 12.666], [-23.879, 1.224, 12.69], [-6.516, 3.226, 12.703], [-13.733, 3.271, 12.698], [-21.01, 3.2, 12.733], [-28.233, 3.238, 12.69], [-2.054, 3.794, 12.744], [-9.285, 3.806, 12.778], [-16.545, 3.773, 12.76], [-23.785, 3.728, 12.768], [-3.828, -0.0, 13.052], [-11.088, 0.03, 13.061], [-18.344, -0.018, 13.05], [-25.587, -0.062, 13.045], [-0.376, 5.032, 13.12], [-7.616, 5.022, 13.131], [-14.885, 5.035, 13.095], [-22.129, 4.976, 13.144], [-5.655, 0.669, 13.637], [-12.897, 0.714, 13.628], [-20.155, 0.655, 13.657], [-27.388, 0.653, 13.673], [-4.157, 3.255, 14.153], [-11.399, 3.305, 14.144], [-18.661, 3.212, 14.133], [-25.896, 3.147, 14.118], [-2.192, 2.493, 14.43], [-9.431, 2.511, 14.445], [-16.7, 2.479, 14.444], [-23.947, 2.401, 14.454], [-6.03, 2.461, 14.52], [-13.29, 2.522, 14.512], [-20.537, 2.456, 14.56], [-27.8, 2.478, 14.517], [-0.528, 1.306, 14.692], [-7.796, 1.242, 14.752], [-15.012, 1.346, 14.584], [-22.262, 1.197, 14.774], [-3.17, 0.727, 14.876], [-10.51, 0.842, 14.904], [-17.648, 0.682, 14.867], [-24.871, 0.538, 14.865], [-0.477, 3.749, 14.807], [-7.679, 3.703, 14.907], [-14.973, 3.79, 14.872], [-22.249, 3.643, 14.909], [-17.583, 8.007, 17.195], [-41.808, 5.323, 17.208], [-27.267, 8.201, 17.213], [-22.243, 5.983, 16.848], [-36.77, 8.424, 16.935], [-32.029, 5.704, 16.85], [-19.786, 6.857, 17.205], [-44.047, 4.124, 16.865], [-29.479, 6.823, 17.051], [-24.845, 4.816, 16.697], [-39.552, 6.399, 16.834], [-34.279, 4.444, 17.137], [-17.576, 5.518, 16.816], [-41.78, 7.914, 17.216], [-27.218, 5.776, 17.18], [-22.476, 8.564, 16.991], [-36.874, 5.899, 16.926], [-32.088, 8.26, 17.196], [-19.922, 4.323, 17.035], [-44.154, 6.657, 17.134], [-29.632, 4.308, 17.083], [-24.832, 7.324, 17.146], [-39.353, 3.897, 17.035], [-34.406, 6.971, 17.157], [-18.98, 5.64, 19.177], [-43.222, 8.136, 19.199], [-28.711, 5.592, 19.196], [-23.768, 8.219, 19.216], [-38.341, 5.572, 19.026], [-33.546, 8.158, 19.276], [-21.453, 4.449, 19.147], [-16.621, 6.908, 19.219], [-31.095, 4.364, 19.191], [-26.247, 6.932, 19.266], [-40.731, 4.264, 19.221], [-35.995, 6.954, 19.167], [-19.048, 8.201, 19.252], [-43.195, 5.605, 19.243], [-28.71, 8.148, 19.231], [-23.787, 5.669, 19.004], [-38.269, 8.09, 19.146], [-33.469, 5.63, 19.186], [-21.458, 6.958, 19.14], [-16.585, 4.402, 19.084], [-31.103, 6.868, 19.129], [-26.149, 4.426, 19.132], [-40.69, 6.777, 19.19], [-35.945, 4.447, 19.137], [-20.545, 8.158, 21.299], [-44.706, 5.635, 21.299], [-30.21, 8.158, 21.299], [-25.377, 5.635, 21.299], [-39.874, 8.158, 21.299], [-35.042, 5.635, 21.299], [-18.129, 4.374, 21.299], [-42.29, 6.897, 21.299], [-27.794, 4.374, 21.299], [-22.961, 6.897, 21.299], [-37.458, 4.374, 21.299], [-32.626, 6.897, 21.299], [-20.545, 5.636, 21.299], [-44.706, 8.158, 21.299], [-30.21, 5.636, 21.299], [-25.377, 8.158, 21.299], [-39.874, 5.636, 21.299], [-35.042, 8.158, 21.299], [-18.129, 6.897, 21.299], [-42.29, 4.374, 21.299], [-27.794, 6.897, 21.299], [-22.961, 4.374, 21.299], [-37.458, 6.897, 21.299], [-32.626, 4.374, 21.299], [-17.324, 8.158, 23.444], [-41.485, 5.635, 23.444], [-26.988, 8.158, 23.444], [-22.156, 5.635, 23.444], [-36.652, 8.158, 23.444], [-31.82, 5.635, 23.444], [-19.74, 6.897, 23.444], [-43.901, 4.374, 23.444], [-29.404, 6.897, 23.444], [-24.572, 4.374, 23.444], [-39.068, 6.897, 23.444], [-34.236, 4.374, 23.444], [-17.324, 5.635, 23.444], [-41.485, 8.158, 23.444], [-26.988, 5.635, 23.444], [-22.156, 8.158, 23.444], [-36.652, 5.635, 23.444], [-31.82, 8.158, 23.444], [-19.74, 4.374, 23.444], [-43.901, 6.897, 23.444], [-29.404, 4.374, 23.444], [-24.572, 6.897, 23.444], [-39.068, 4.374, 23.444], [-34.236, 6.897, 23.444]]}, "run_times": ["search of a film's placings with PET-MAD (240 atoms): 254 s on 16 vCPUs (Intel Xeon).", "r²SCAN+rVV10 relaxation of a slab (240 atoms): 1,011 s on 60 vCPUs (Intel Xeon).", "r²SCAN+rVV10 relaxation of a slab, 4 runs (96 to 144 atoms): 186 to 1,134 s each on 16 vCPUs (AMD EPYC, Intel Xeon).", "r²SCAN+rVV10 levels of a slab (240 atoms): 158 s on 60 vCPUs (AMD EPYC)."]}